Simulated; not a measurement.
{"material": "amorphous Ti₀.₈Zr₀.₂O₂ on Si₃Ge", "family": "amorphous insulators on silicon, germanium and other cubic channels", "design": {"channel": "Si3Ge", "host": "Ti", "guest": "Zr", "share": 0.2, "nitrogen": 0}, "what": "one cell of amorphous Ti₀.₈Zr₀.₂O₂", "formula": "Ti28Zr7O70", "method": "Quenched from the melt with the learned potential PET-MAD, which also gave the vibrations, and relaxed with its cell in r²SCAN (our DFT code). The gap with vibrations is from one snapshot, so its difference from the gap at rest is noisy. A gap is at Γ. It passes over one filled level for every 20 anions, and up to as many empty ones that are spread over fewer than ten atoms. The number of empty levels that are passed over is 0 in r²SCAN, 0 in HSE06, and in dielectric-dependent PBE0 0 at rest and 2 in the snapshot. So those four gaps may not all end on the same level. With no empty level passed over in each, and the same filled ones, the gaps would be 3.43, 4.62, 5.10 and 4.77 eV. Our DFT code is version 0.2.0, and VASP is version 6.6.1, in our patched build r10. PET-MAD gives forces in two ways, as the gradient of its energy and by a quicker direct prediction, which needn't agree with it. This cell was quenched with the gradient, and the glasses in the method's own check against measurements with the direct forces. The optical permittivity is from r²SCAN in VASP.", "check_against_measurements": {"summary": "This method failed its check, against internal photoemission from one group on 12 channels and photoemission from seven groups on silicon. Between channels, a change in the insulator's conduction edge over the channel's valence edge was 0.68 eV off (root mean square), where 0.5 was allowed and predicting no change gives 0.70. A change of insulator was 0.69 eV off for electrons, against 0.64, and 0.87 for holes, against 0.92. Without silica, both were about twice as far off as predicting no change. Against internal photoemission, the conduction edges of insulators other than silica lay 0.5 eV too low on silicon, on average, and 0.5 eV too high on germanium. Barriers for holes were 0.7 eV too high on average, and Al₂O₃'s and HfO₂'s on silicon 0.9 to 2.3 eV too high. Nine of the alloy channels weren't compared, SiGe among them. The channel's gap, which the barrier for electrons subtracts, is unchecked, as are the density, the permittivity and the bonds.", "properties": {}}, "caveats": ["By our own rule, a cell is partly crystallised if its cations' strongest Bragg peak is over half a perfect crystal's. Glassy ones have 0.15 to 0.4 of it, and some lie between.", "The hybrid's gaps of these glasses can miss those of real films by about 2 eV either way. Silica's is 9.9 eV against a measured 8.9 (Afanas'ev and Stesmans, 2000)."], "quench_ps": 14.7, "partly_crystallised": false, "density_g_cm3": 3.61, "optical_permittivity_zz": 4.543, "gap_ev": {"r2scan": 3.433, "hse06": 4.622, "dielectric_dependent_pbe0": 5.104, "dielectric_dependent_pbe0_with_vibrations": 4.892}, "cations": {"Ti": {"anions_around": 5.179, "median_bond_angstrom": 1.907}, "Zr": {"anions_around": 6.857, "median_bond_angstrom": 2.161}}, "largest_force_left_ev_angstrom": 0.025, "structure_from_learned_potential": {"lattice_angstrom": [[11.279, 0.0, 0.0], [0.0, 11.279, 0.0], [0.0, 0.0, 11.279]], "sites_fractional": [["Ti", 0.3422, 0.6375, 0.7603], ["O", 0.9894, 0.5924, 0.0842], ["Ti", 0.9691, 0.4193, 0.5659], ["Zr", 0.2419, 0.5656, 0.4425], ["Ti", 0.7708, 0.2723, 0.3692], ["O", 0.9875, 0.8301, 0.9669], ["O", 0.8424, 0.0193, 0.088], ["Ti", 0.4208, 0.7492, 0.3579], ["Zr", 0.0919, 0.825, 0.3533], ["O", 0.253, 0.5457, 0.6304], ["Ti", 0.9645, 0.8934, 0.814], ["O", 0.512, 0.2579, 0.7573], ["O", 0.6734, 0.949, 0.2255], ["O", 0.9303, 0.9596, 0.3329], ["O", 0.8066, 0.6285, 0.2887], ["O", 0.4511, 0.2067, 0.5533], ["O", 0.038, 0.4031, 0.7116], ["Ti", 0.6086, 0.265, 0.6149], ["O", 0.8688, 0.321, 0.4782], ["O", 0.8467, 0.7831, 0.4787], ["O", 0.4992, 0.3397, 0.216], ["Ti", 0.2615, 0.8925, 0.7773], ["O", 0.6757, 0.3993, 0.6599], ["Ti", 0.6215, 0.5908, 0.9433], ["Ti", 0.568, 0.2666, 0.9054], ["O", 0.1584, 0.3286, 0.1002], ["Zr", 0.8574, 0.9806, 0.5077], ["O", 0.4408, 0.207, 0.9881], ["O", 0.18, 0.5198, 0.2747], ["O", 0.3794, 0.0594, 0.8003], ["O", 0.4937, 0.125, 0.3413], ["O", 0.4394, 0.6945, 0.1656], ["O", 0.9881, 0.1029, 0.5427], ["O", 0.4164, 0.6151, 0.4355], ["Ti", 0.061, 0.7573, 0.0839], ["O", 0.5661, 0.4189, 0.9701], ["O", 0.9914, 0.7634, 0.2249], ["Ti", 0.64, 0.3763, 0.1302], ["Ti", 0.6283, 0.5579, 0.6438], ["O", 0.3095, 0.2259, 0.289], ["O", 0.3281, 0.4658, 0.0946], ["O", 0.951, 0.2315, 0.0202], ["Ti", 0.823, 0.0347, 0.2444], ["Ti", 0.8535, 0.5338, 0.1761], ["O", 0.0426, 0.8855, 0.5251], ["Ti", 0.4595, 0.2762, 0.3815], ["O", 0.9658, 0.7518, 0.7272], ["O", 0.4202, 0.9122, 0.2504], ["Ti", 0.13, 0.0329, 0.5301], ["O", 0.4768, 0.5705, 0.678], ["O", 0.1012, 0.9546, 0.7786], ["O", 0.213, 0.7381, 0.7744], ["O", 0.1065, 0.4182, 0.4768], ["Zr", 0.5676, 0.8313, 0.1298], ["Ti", 0.7413, 0.0483, 0.7562], ["O", 0.4087, 0.8015, 0.7285], ["O", 0.6673, 0.9448, 0.5214], ["O", 0.2613, 0.5138, 0.8514], ["O", 0.6832, 0.5956, 0.8045], ["O", 0.7443, 0.0992, 0.3869], ["Ti", 0.8255, 0.1427, 0.9893], ["O", 0.454, 0.8671, 0.4775], ["O", 0.5109, 0.9544, 0.0178], ["O", 0.9024, 0.5615, 0.5718], ["Ti", 0.2745, 0.9883, 0.2294], ["Ti", 0.9639, 0.7155, 0.574], ["O", 0.2851, 0.9057, 0.9375], ["O", 0.7482, 0.396, 0.2538], ["O", 0.2657, 0.2821, 0.7338], ["O", 0.1901, 0.9895, 0.3757], ["O", 0.3331, 0.3883, 0.4281], ["Ti", 0.1978, 0.4291, 0.733], ["O", 0.2917, 0.0908, 0.1002], ["Ti", 0.3843, 0.0313, 0.9629], ["Ti", 0.7151, 0.682, 0.4198], ["O", 0.8704, 0.0361, 0.8695], ["Ti", 0.0091, 0.2681, 0.1736], ["O", 0.2564, 0.741, 0.3506], ["Ti", 0.1948, 0.2878, 0.4063], ["O", 0.2603, 0.0044, 0.6322], ["O", 0.7036, 0.1761, 0.8663], ["O", 0.0888, 0.6724, 0.4719], ["Ti", 0.3404, 0.1588, 0.6679], ["O", 0.618, 0.3022, 0.44], ["O", 0.8655, 0.1995, 0.2401], ["Zr", 0.3379, 0.2816, 0.1242], ["O", 0.8509, 0.9432, 0.6823], ["O", 0.979, 0.4203, 0.2074], ["O", 0.5979, 0.7637, 0.3292], ["O", 0.198, 0.654, 0.0641], ["O", 0.0877, 0.2185, 0.3053], ["O", 0.6178, 0.953, 0.7667], ["O", 0.6541, 0.7304, 0.0202], ["Ti", 0.3552, 0.6154, 0.0511], ["O", 0.1741, 0.8808, 0.1736], ["O", 0.7314, 0.516, 0.0675], ["Ti", 0.1331, 0.4974, 0.1316], ["O", 0.2154, 0.1871, 0.5262], ["O", 0.6638, 0.5468, 0.4727], ["O", 0.4498, 0.635, 0.9178], ["Zr", 0.5536, 0.8499, 0.6357], ["O", 0.7214, 0.1513, 0.6289], ["O", 0.6856, 0.2412, 0.0679], ["Zr", 0.5735, 0.9769, 0.3748], ["O", 0.6596, 0.72, 0.5983]]}, "structure_after_r2scan": {"lattice_angstrom": [[11.032, 0.112, -0.199], [0.112, 11.307, 0.059], [-0.199, 0.059, 11.431]], "sites_fractional": [["Ti", 0.34, 0.6558, 0.7627], ["O", 0.9847, 0.5933, 0.0929], ["Ti", 0.9636, 0.4316, 0.561], ["Zr", 0.2438, 0.567, 0.4415], ["Ti", 0.7687, 0.2716, 0.3689], ["O", 0.981, 0.8219, 0.9652], ["O", 0.8317, 0.0109, 0.0921], ["Ti", 0.4238, 0.736, 0.3471], ["Zr", 0.0864, 0.8301, 0.3541], ["O", 0.2611, 0.5614, 0.6317], ["Ti", 0.9669, 0.884, 0.8129], ["O", 0.5036, 0.2472, 0.7524], ["O", 0.6735, 0.9434, 0.2368], ["O", 0.9377, 0.9706, 0.3361], ["O", 0.8197, 0.616, 0.3014], ["O", 0.4506, 0.2055, 0.5525], ["O", 0.033, 0.4253, 0.707], ["Ti", 0.6076, 0.2625, 0.6145], ["O", 0.8673, 0.3243, 0.4798], ["O", 0.8549, 0.7967, 0.4649], ["O", 0.503, 0.3315, 0.2102], ["Ti", 0.2668, 0.9117, 0.7892], ["O", 0.6631, 0.3996, 0.6643], ["Ti", 0.6248, 0.59, 0.942], ["Ti", 0.5653, 0.2647, 0.9018], ["O", 0.154, 0.3296, 0.0962], ["Zr", 0.8562, 0.986, 0.5095], ["O", 0.4389, 0.2111, 0.9845], ["O", 0.1814, 0.5067, 0.2783], ["O", 0.372, 0.0621, 0.8134], ["O", 0.4742, 0.1163, 0.3481], ["O", 0.441, 0.6902, 0.1559], ["O", 0.9871, 0.1076, 0.5423], ["O", 0.4217, 0.6014, 0.4224], ["Ti", 0.0547, 0.7579, 0.0899], ["O", 0.5642, 0.4177, 0.962], ["O", 0.981, 0.7703, 0.2255], ["Ti", 0.6376, 0.3718, 0.1247], ["Ti", 0.6412, 0.5662, 0.6432], ["O", 0.3053, 0.2509, 0.2861], ["O", 0.3263, 0.4681, 0.09], ["O", 0.9512, 0.2129, 0.0198], ["Ti", 0.8195, 0.0367, 0.2468], ["Ti", 0.8534, 0.5301, 0.1804], ["O", 0.05, 0.8915, 0.5276], ["Ti", 0.452, 0.2713, 0.3877], ["O", 0.9797, 0.7463, 0.7244], ["O", 0.4233, 0.902, 0.2471], ["Ti", 0.1336, 0.0411, 0.5245], ["O", 0.4959, 0.6317, 0.6669], ["O", 0.1017, 0.9569, 0.7888], ["O", 0.2213, 0.7455, 0.811], ["O", 0.1028, 0.4271, 0.4788], ["Zr", 0.5756, 0.8261, 0.1326], ["Ti", 0.7338, 0.034, 0.7539], ["O", 0.3901, 0.8198, 0.7148], ["O", 0.6601, 0.9395, 0.5266], ["O", 0.2621, 0.5158, 0.8488], ["O", 0.6947, 0.5884, 0.8105], ["O", 0.7404, 0.0979, 0.3884], ["Ti", 0.8206, 0.1279, 0.9866], ["O", 0.455, 0.8476, 0.4706], ["O", 0.5274, 0.9607, 0.0262], ["O", 0.8929, 0.5752, 0.5521], ["Ti", 0.275, 0.9826, 0.2307], ["Ti", 0.9668, 0.7252, 0.5701], ["O", 0.2955, 0.9092, 0.951], ["O", 0.743, 0.3931, 0.2544], ["O", 0.2607, 0.2899, 0.7265], ["O", 0.1983, 0.9859, 0.3757], ["O", 0.3332, 0.3879, 0.4412], ["Ti", 0.1988, 0.4426, 0.7275], ["O", 0.3004, 0.0933, 0.111], ["Ti", 0.3912, 0.0342, 0.9753], ["Ti", 0.7278, 0.6734, 0.4239], ["O", 0.8626, 0.0176, 0.8717], ["Ti", 0.0076, 0.2605, 0.1683], ["O", 0.2545, 0.7346, 0.3445], ["Ti", 0.1879, 0.2984, 0.4017], ["O", 0.2566, 0.0203, 0.6401], ["O", 0.6945, 0.1611, 0.8633], ["O", 0.0899, 0.6782, 0.4714], ["Ti", 0.3444, 0.1673, 0.6744], ["O", 0.6159, 0.2987, 0.4411], ["O", 0.8611, 0.1989, 0.2413], ["Zr", 0.3388, 0.284, 0.1213], ["O", 0.8537, 0.9388, 0.6798], ["O", 0.9759, 0.4126, 0.2036], ["O", 0.6058, 0.7509, 0.3273], ["O", 0.1926, 0.6529, 0.0701], ["O", 0.0896, 0.2112, 0.2996], ["O", 0.613, 0.9339, 0.7586], ["O", 0.6585, 0.7283, 0.0209], ["Ti", 0.3511, 0.616, 0.0416], ["O", 0.1676, 0.8821, 0.1732], ["O", 0.727, 0.5135, 0.0715], ["Ti", 0.1321, 0.4952, 0.1335], ["O", 0.2158, 0.1936, 0.5156], ["O", 0.6579, 0.546, 0.4777], ["O", 0.4505, 0.6382, 0.9115], ["Zr", 0.553, 0.825, 0.6302], ["O", 0.7219, 0.1451, 0.6305], ["O", 0.6876, 0.239, 0.0592], ["Zr", 0.5672, 0.9699, 0.3775], ["O", 0.6972, 0.7172, 0.6002]]}, "run_times": ["r²SCAN and HSE06 on the channel's crystal in our DFT code (8 atoms): 120 s on 16 vCPUs (Intel Xeon).", "melt and quench of the insulator on the channel with PET-MAD, 10 runs (224 atoms): 690 to 1,051 s each on 16 vCPUs (AMD EPYC, Intel Xeon).", "r²SCAN relaxation of the stack in our DFT code, 10 runs (224 atoms): 220 to 467 s each on 16 vCPUs (AMD EPYC, Intel Xeon).", "melt, quench and vibrations of the glass with PET-MAD, on its energy's gradient, 6 runs (105 atoms): 2,030 to 4,147 s each on 4 vCPUs (AMD EPYC, Intel Xeon).", "r²SCAN relaxation of the glass in our DFT code, 6 runs (105 atoms): 152 to 513 s each on 16 vCPUs (AMD EPYC, Intel Xeon).", "levels of the glass in our DFT code, once with HSE06 and twice with dielectric-dependent PBE0, 6 runs (105 atoms): 256 to 334 s each on 16 vCPUs (AMD EPYC)."]}